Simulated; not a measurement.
{"formula": "Sb2Se3", "space_group": "Pnma", "property": "a structure, formation energy and energy above competing phases from up to four learned potentials", "method": {"name": "a look by learned potentials, starting from the crystal as relaxed in r²SCAN+rVV10", "program": "UPET 0.3.1; MACE 0.3.16; ASE 3.30", "run_in": "the learned potential PET-MAD", "as_run": ["Learned potentials relaxed the crystal again, with its symmetry kept, so the structure and all values here come from their relaxations and not from DFT's. They give no moments and no gap. This is PET-MAD's structure."], "in_general": "Up to four learned potentials, and not DFT, relax the crystal, its elements and its likeliest competing phases: PET-MAD 1.6 and PET-OMATPES, which learned r²SCAN, and PET-OMat and MACE-MPA-0, which learned PBE. The first that suits it gives the values. None has dispersion or tells magnetic orders apart. For nine in ten dense, nonmagnetic crystals, volume was within 1% of r²SCAN's, and energy above competing phases within 25 meV per atom. ASE relaxes each structure, and our own scripts compare their energies. A gas is taken as a solid, with a fixed correction to r²SCAN's gas in the potentials that learned that functional.", "caveats": ["This crystal's bonds form no network in three dimensions. If its parts are held together only weakly, the volume can be far off, since the energy then changes little with the gaps between them and no potential has dispersion."]}, "notes": ["potential | learned from | space group | volume (Å³ per atom) | formation energy (eV per atom) | height above the lowest mixture (meV per atom) | height above the formula's lowest other listed structure (meV per atom)", "This crystal's bonds form no network in three dimensions. If its parts are held together only weakly, the volume can be far off, since the energy then changes little with the gaps between them and no potential has dispersion.", "Fixed settings of the potentials' relaxations of a crystal and its competing phases, unless a run says otherwise: BFGS moves the atoms and the cell together, in steps of up to 0.15 Å, until the forces are under 0.003 eV/Å or ten energies in a row lie within 0.04 meV per atom. It stops after 300 steps, or fewer in a cell of over 20 atoms, and has then settled only if its energy moved by under 2 meV per atom in the last fifth of those steps."], "values": {"volume_in_a_learned_potential_at_its_own_relaxed_structure_in_Å³_per_atom": 29.58, "formation_energy_in_a_learned_potential_at_its_own_relaxed_structures_in_eV_per_atom": -0.283, "energy_above_competing_phases_in_a_learned_potential_at_its_own_relaxed_structures_in_meV_per_atom": -49}, "structure": {"cell": {"a": 12.01, "b": 3.989, "c": 11.599}, "sites": [["Sb", "4c", 0.0302, 0.25, 0.1708], ["Sb", "4c", 0.3551, 0.25, 0.9615], ["Se", "4c", 0.053, 0.25, 0.6287], ["Se", "4c", 0.2105, 0.25, 0.306], ["Se", "4c", 0.372, 0.25, 0.5541]], "relaxed_in": "r²SCAN+rVV10", "starting_structure": "a measured one from the Crystallography Open Database"}, "notes_on_the_results": {"notes": ["Learned potentials relaxed the crystal again, with its symmetry kept, so the structure and all values here come from their relaxations and not from DFT's. They give no moments and no gap. This is PET-MAD's structure.", "Relaxed Sb₂Se₃: space group Pnma, 20 atoms in the primitive cell, 29.58 Å³ per atom, 5.39 g/cm³", "{\"group\": \"Pnma\", \"cell\": {\"a\": 12.674, \"b\": 4.004, \"c\": 11.657}, \"sites\": [[\"Sb\", \"4c\", 0.0393, 0.25, 0.1705], [\"Sb\", \"4c\", 0.3621, 0.25, 0.965], [\"Se\", \"4c\", 0.0473, 0.25, 0.6292], [\"Se\", \"4c\", 0.205, 0.25, 0.3115], [\"Se\", \"4c\", 0.3713, 0.25, 0.5518]]}", "Neighbours: Sb1 has 6 Se (3 at 2.67 to 2.68 and 3 at 3.27 to 3.35 Å) [SbSe₃ trigonal pyramid]. Sb2 has 5 Se (1 at 2.59, 2 at 2.82 and 2 at 3.00 Å) [SbSe₅ square pyramid]. Se1 has 5 Sb (1 at 2.59, 2 at 3.00 and 2 at 3.27 Å). Se2 has 3 Sb (1 at 2.67 and 2 at 2.82 Å). Se3 has 3 Sb (2 at 2.68 and 1 at 3.35 Å, the nearest two 96° apart).", "The strongest bonds, judged by their lengths, form chains, and the shortest contact between those is Sb–Se at 3.35 Å.", "PET-MAD | r²SCAN | Pnma | 29.58 | −0.283 | −49 | −9", "PET-OMATPES | r²SCAN | Pnma | 28.98 | −0.292 | −52 | −14", "PET-OMat | PBE | Pnma | 29.72 | −0.260 | −43 | 7", "MACE-MPA-0 | PBE | Pnma | 31.00 | −0.271 | −44 | −8", "Each potential's energies are on its own scale. It relaxed the elements too, and the listed phases that were likeliest to compete: 7 compounds of other formulas and 2 other structures of this formula. In PET-MAD the energy above these competing phases is −49 meV per atom, which is the height above the mixture.", "In PET-MAD, PET-OMATPES and PET-OMat, the lowest mixture is 51% SbSe₂ (structure by analogy, space group C2/m) and 49% Sb₈Se₉ (structure by analogy, space group R-3m), by atoms. In MACE-MPA-0, it is 82% Sb₅Se₈ (from Alexandria, space group F-43m) and 18% Sb₈Se₉ (structure by analogy, space group R-3m), by atoms. In PET-MAD, PET-OMATPES and MACE-MPA-0, the formula's lowest other listed structure is Sb₂Se₃ (structure by analogy, space group C2/m). In PET-OMat, it is Sb₂Se₃ (structure by analogy, space group R-3m).", "Relaxing the crystal took 35 steps in PET-MAD, 24 steps in PET-OMATPES (from PET-MAD's result), 30 steps in PET-OMat and 33 steps in MACE-MPA-0."]}, "run_times": {"this_calculation": ["The learned potentials MACE-MPA-0, PET-MAD, PET-OMat and PET-OMATPES, relaxation in each, 15 runs: from 23 s (2 atoms) to 71 s (32 atoms) on 4 vCPUs (AMD EPYC), summing to 9.8 min."]}}